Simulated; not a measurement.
{"formula": "Ba2CdIrO6", "space_group": "Fm-3m", "property": "electric field gradients and quadrupole couplings", "method": {"name": "r²SCAN", "program": "dft", "known_error": "In our tests on 74 crystals, none a known magnet or with a U, 83 quadrupole couplings lay typically 10% from the measured ones, but small ones can be far off, and in four salts with nearly degenerate d orbitals Fe's Mössbauer splittings were mostly 1.6 to 3 times too large."}, "notes": ["The gradients are for atoms at rest. Vzz is the tensor's principal value of largest size. A coupling is the size of eQVzz/h, for the isotope's tabulated quadrupole moment Q (Stone, IAEA, INDC(NDS)-0833, 2021).", "Spin–orbit coupling is left out, which can move the gradients at and beside Ir. In our tests it moved some heavy elements' by next to nothing, and Bi's in Bi₂Se₃ by over half.", "The gradients are those of the magnetic state, whose order, uneven filling of the orbitals or slight distortion can give a site a gradient or an asymmetry that the structure's symmetry forbids. Where it makes a site's atoms differ, the largest is given. An NQR line leaves out the hyperfine field of that order, which would split it.", "The remaining notes are on the crystal's structure and ground state.", "With spin–orbit coupling a gap in r²SCAN is usually too narrow, so it needn't be nearer the real one than the gap without.", "The magnetic orders were compared without spin–orbit coupling, which is strong on Ir, and can change which is lowest.", "r²SCAN can choose the wrong magnetic order, or give one to a crystal that really has none."], "caution": "The crystal's structure or ground state is in some doubt; see the notes after the results.", "structure": {"cell": {"a": 8.332}, "sites": [["Ba", "8c", 0.25, 0.25, 0.25], ["Cd", "4a", 0, 0, 0], ["Ir", "4b", 0.5, 0.5, 0.5], ["O", "24e", 0.2685, 0, 0]], "relaxed_in": "r²SCAN", "starting_structure": "a calculated one from the Alexandria database"}, "values": {"sites": {"Ba": {"Vzz_1e21_V_per_m2": 0.36, "asymmetry": 0.0, "isotope": "137Ba", "quadrupole_coupling_size_MHz": 2.03, "highest_NQR_line_MHz": 1.01}, "Cd": {"Vzz_1e21_V_per_m2": -0.06, "asymmetry": 0.0}, "Ir": {"Vzz_1e21_V_per_m2": null}, "O": {"Vzz_1e21_V_per_m2": 9.4, "asymmetry": 0.0, "Vzz_axis": "along ⟨100⟩ (towards a neighbouring Ir)", "isotope": "17O", "quadrupole_coupling_size_MHz": 5.82, "highest_NQR_line_MHz": 1.75}}}, "ground_state": {"method": "r²SCAN", "program": "dft", "energy_above_hull_meV_per_atom": 0, "magnetic_order": "antiferromagnetic"}, "notes_on_the_results": {"notes": ["In 10²¹ V/m², Vzz comes out as +0.03 (asymmetry 0.00) at Ir. That isn't given as a value, since this run lacks the harder PAW data that we use for that element.", "Among the atoms of O, Vzz lies along 3 different directions.", "By Löwdin's projections, O's p orbital along the axis of Vzz holds 1.54 electrons, and the two across it 1.72 each on average. These counts move charge from anions to cations, so they compare only between sites with like neighbours, and to about 0.03 electron. In our tests an imbalance of under 0.2 electron followed the gradient poorly.", "The remaining notes are on the crystal's structure and ground state.", "Without a U, the gap in r²SCAN of a compound with moments on an open d shell can be several times too narrow."]}, "run_times": {"this_property": ["r²SCAN single point with electric field gradients (20 atoms, 150 k-points, spin-polarised): 24 s on 16 vCPUs (Intel Xeon).", "r²SCAN single point (20 atoms, 150 k-points, spin-polarised): 19 s on 16 vCPUs (AMD EPYC).", "Together these used 11 vCPU-minutes."]}}